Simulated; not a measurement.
{"fragment": "Cu(P(CH3)3)(acac)", "formula": "CuPC8H16O2", "abbreviations": {"acac": "acetylacetonate, C5H7O2"}, "face": "θ-CuAl₂(101)", "about": "Part of a network of reactions for the thermal atomic layer deposition of CuAl2 on itself. The slab was cut from the crystal at rev-vdW-DF2's lattice (a = 6.044, c = 4.870 Å), and is 6.3 Å thick, with its lowest 42% of atoms held and Al and Cu outermost. In rev-vdW-DF2 its surface energy is 20% above that of the lowest face that was tried, (001), at chemical potentials midway between those of the film's equilibria with its two neighbouring solids. In rev-vdW-DF2's tests of this slab with Cl, CO and an adatom, a finer k-mesh than the energies' moved an energy of adsorption by up to 0.03 eV (2.5%), a wider cell (where the site was the same) by 0.01 eV (1.1%), and more held layers by 0.11 eV (10.4%), where the percentages are of those energies' mean size. By rev-vdW-DF2's static energies this ending would take up more Al even at the film's Al-poor limit, so a lone fragment here binds to a face that would probably be partly covered. The film is taken to be this form of the crystal, though it may grow in another, or be amorphous.", "method": "Plane-wave PAW DFT. rev-vdW-DF2 made the structures and vibrations, from starts that learned potentials proposed, and r²SCAN+rVV10, optB88-vdW and RPBE are single points on those structures. optB88-vdW is close kin to rev-vdW-DF2, so their agreement shows little, and RPBE has no dispersion, so it binds large fragments too weakly. A star marks what is adsorbed. Each fragment is alone in its cell on a clean face, where a film that grows is crowded and rough. Energies are electronic, with no zero-point energy unless they say so. The slab is Al64Cu32, with its lowest 40 atoms held, in a cell of 1.88 nm² by 25 Å, with a dipole correction. Its k-mesh is 2×2 shifted for structures and 2×2 shifted for energies, which are extrapolated from a Gaussian smearing of 0.2 eV. Each energy had a search for lower electronic states. rev-vdW-DF2's also tested for a magnet, and the other methods have spin only where it found one. Free molecules and solids were relaxed in rev-vdW-DF2 too, in cells and meshes of their own, and each method has one cutoff for them and the slab. Atoms count as bonded within 1.22 times the sum of their covalent radii plus 0.1 Å, and hollows of different stacking aren't told apart. Wavenumbers are with the slab held still, so by the reduced mass the stretch of a bond to one of its atoms is too low, by up to about half where that atom is much the lighter.", "search": "The learned potential PET-MAD relaxed 112 starts, which were made by bringing the free molecule down onto the face, and as that could put its centre on the slab, 24 more that were docked. It then tried 96 changes to the lowest. Another learned potential relaxed 144 more starts. DFT relaxed 4 of the proposed structures.", "known_errors": ["Against 9 binding energies of H, O and small molecules on Ru, Rh and Ir, derived from measurements, the mean absolute error was 0.33 eV (29% of the mean size) in rev-vdW-DF2, 0.49 (43%) in r²SCAN+rVV10, 0.33 (29%) in optB88-vdW and 0.29 (25%) in RPBE. In rev-vdW-DF2, all of them were too strong. RPBE's error is mostly that of NH₃ and two alkanes, which it binds too weakly or not at all. In rev-vdW-DF2, 7 differences between them of over 0.2 eV (0.61 on average) were 25% off, and 100% had the right sign. So rev-vdW-DF2 missed our pass mark (0.2 eV and 25%, with differences under 50% off and 85% right in sign). Trends between faces are barely tested. No measured case had a halogen, a precursor or a large ligand, or was on Mo or a compound.", "In all 26 whole reactions that were checked against tabulated enthalpies (of metal halides, carbonyls and RuO₄), all four methods put the way from the gaseous precursor to the film too far uphill, by a mean 1.6 to 1.9 eV a molecule (47% to 57% of the mean size). Their spread doesn't show this error, and how it's shared among the steps is unknown.", "A random 75 early fragments were searched again, about three times as hard and from another seed. In rev-vdW-DF2 that found a state over 0.1 eV lower (3% of a mean formation energy) in 6 of them, by at most 0.8 eV. The larger ones among them had had about 50 to 65 starts on PET-MAD, where later ones have 112."], "first_starts_that_became_something_else_on_PET-MAD": {"Cu(P(CH3)3)* + acac*": 1}, "adsorption_energy_eV": {"reaction": "Cu(P(CH3)3)(acac)(g) → Cu(P(CH3)3)(acac)*", "rev-vdW-DF2": -2.69, "r²SCAN+rVV10": -3.04, "optB88-vdW": -2.86, "RPBE": -0.89, "range": "2.15 eV, 91% of their mean size (0.35 eV without RPBE)", "signs": "agree"}, "formation_energy_eV": {"reaction": "Cu(solid) + 8 CH4(g) + 2 H2O(g) + PH3(g) → Cu(P(CH3)3)(acac)* + 11.5 H2(g)", "rev-vdW-DF2": 4.33, "r²SCAN+rVV10": 4.86, "optB88-vdW": 3.97, "RPBE": 7.22, "range": "3.25 eV, 64% of their mean size (0.89 eV without RPBE)", "signs": "agree"}, "desorption": {"about": "Whole, by detailed balance with an ideal gas, assuming that every collision sticks with no barrier, on 15 sites a nm². It may react sooner. The adsorbate's atoms vibrate harmonically on a rigid slab, with imaginary modes and those under 50 cm⁻¹ raised to that, which understates the entropy of what is loosely bound.", "°C": [200, 300, 400], "rev-vdW-DF2_zero_point_change_on_adsorbing_eV": 0.0, "free_energy_of_adsorption_at_10_Pa_eV": {"rev-vdW-DF2": [-1.2, -0.9, -0.61], "r²SCAN+rVV10": [-1.56, -1.26, -0.96], "optB88-vdW": [-1.38, -1.08, -0.78], "RPBE": [0.59, 0.89, 1.19]}, "log10_rate_constant_per_s": {"rev-vdW-DF2": [-9.1, -4.3, -0.9], "r²SCAN+rVV10": [-12.9, -7.4, -3.6], "optB88-vdW": [-10.9, -5.8, -2.2], "RPBE": [10.0, 11.5, 12.5], "range": [22.9, 18.9, 16.1], "range_without_RPBE": [3.8, 3.1, 2.7]}}, "in_rev-vdW-DF2": {"bonded": "Cu to 2 Al and 1 Cu; O to 1 Al (×2)", "bonds_to_the_slab_Å": {"Cu1–Cu(s)": [2.37], "Cu1–Al(s)": [2.63, 2.74], "O7–Al(s)": [1.88], "O15–Al(s)": [1.9]}, "own_bonds_Å": {"C2–C6": 1.49, "C6–O7": 1.29, "C6–C8": 1.41, "C8–C10": 1.39, "C10–C11": 1.49, "Cu1–O15": 2.17, "C10–O15": 1.32, "Cu1–P20": 2.28, "C16–P20": 1.84, "P20–C21": 1.83, "P20–C25": 1.83}, "bader_charge_e": -0.89, "bader_charges_e": {"Cu1": 0.01, "C2": 0.01, "C6": 0.73, "O7": -1.31, "C8": -0.04, "C10": 0.65, "C11": 0.01, "O15": -1.32, "C16": -0.51, "P20": 1.52, "C21": -0.54, "C25": -0.53}, "work_function_eV": {"clean": 4.58, "with_it": 3.37}, "d_band_centre_of_the_bonded_atoms_when_clean_eV": -3.3, "largest_move_of_a_slab_atom_Å": 0.26, "wavenumbers_cm-1": "30 35 39 46 56 60 74 96 122 127 136 142 149 164 170 188 188 200 203 211 226 244 249 257 275 318 402 437 493 547 614 642 662 702 711 770 785 818 826 919 928 929 931 936 986 1000 1003 1006 1160 1265 1267 1270 1288 1328 1339 1347 1391 1392 1399 1403 1406 1407 1413 1415 1420 1424 1463 1527 2897 2915 2923 2933 2940 2967 2988 3002 3016 3018 3020 3025 3039 3042 3048 3110", "structure_Å": "Cu1 0.00 0.00 1.17; C2 -5.73 -0.10 3.49; H3 -6.61 0.29 2.94; H4 -5.85 -1.19 3.52; H5 -5.74 0.31 4.51; C6 -4.50 0.25 2.73; O7 -4.36 -0.33 1.58; C8 -3.58 1.20 3.22; H9 -3.81 1.72 4.15; C10 -2.35 1.45 2.62; C11 -1.40 2.47 3.15; H12 -1.45 3.36 2.49; H13 -1.64 2.78 4.17; H14 -0.36 2.11 3.09; O15 -1.97 0.84 1.51; C16 -0.46 -0.55 4.69; H17 -1.55 -0.52 4.58; H18 -0.20 -1.22 5.52; H19 -0.10 0.46 4.93; P20 0.31 -1.14 3.12; C21 -0.21 -2.90 3.12; H22 0.06 -3.38 4.08; H23 -1.29 -2.96 2.96; H24 0.29 -3.43 2.30; C25 2.08 -1.23 3.59; H26 2.65 -1.68 2.76; H27 2.47 -0.21 3.75; H28 2.22 -1.83 4.50; Al(s) -0.49 -1.98 -0.66; Cu(s) 1.71 -0.62 -0.34; Al(s) 1.46 1.88 0.05; Al(s) -3.23 0.27 0.21"}, "doubts": ["Some of these results are doubtful; see the notes after them."], "notes_on_the_results": {"doubts": ["In DFT 3 of its 4 starts didn't stay whole, and the lowest of those became Cu(P(CH3)3)* + acac*, so this minimum may be a high and short-lived one, whose energy is no guide to how strongly the face binds it."]}, "run_times": ["a search for a fragment's poses with the learned potential PET-MAD (124 atoms): 2,509 s on 16 vCPUs (Intel Xeon).", "relaxations with a learned potential, and not DFT (124 atoms): 57 s on one shared H100.", "rev-vdW-DF2 relaxation of a slab, 5 runs (96 to 124 atoms): 142 to 1,710 s each on 16 vCPUs (AMD EPYC, Intel Xeon).", "rev-vdW-DF2 single point on a slab, with a search for lower electronic states, 3 runs (96 to 124 atoms): 40 to 303 s each on 16 vCPUs (AMD EPYC, Intel Xeon).", "r²SCAN+rVV10 single point on a slab, with a search for lower electronic states, 2 runs (96 to 124 atoms): 136 to 367 s each on 16 vCPUs (Intel Xeon).", "optB88-vdW single point on a slab, with a search for lower electronic states, 2 runs (96 to 124 atoms): 31 to 74 s each on 16 vCPUs (AMD EPYC, Intel Xeon).", "RPBE single point on a slab, with a search for lower electronic states, 2 runs (96 to 124 atoms): 27 to 44 s each on 16 vCPUs (AMD EPYC).", "rev-vdW-DF2 force constants of an adsorbate by finite differences in the DFT code, 5 runs (124 atoms): 721 to 2,452 s each on 16 vCPUs (AMD EPYC, Intel Xeon)."]}